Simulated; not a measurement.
{"formula": "ScFe2B2C", "space_group": "I4/mmm", "property": "altermagnetism and spin splitting", "method": {"name": "r²SCAN", "program": "dft", "known_error": "Its classing of a given order agreed with a second analysis for all 137 antiferromagnets in our tests, so it is as sure as the calculated order and structure."}, "notes": ["The remaining notes are on the crystal's structure and ground state.", "r²SCAN puts the magnetic metals Cr, Fe and Co too low in energy beside many of their compounds, so one that has been made can seem unstable, most of all where that element is among its competing phases.", "r²SCAN can give a metal moments that are too large, or that the real one lacks, and can choose the wrong order."], "values": {"is_altermagnet": false, "largest_spin_moment_within_a_sphere_μB": 2.07}, "structure": {"cell": {"a": 3.338, "c": 11.187}, "sites": [["Sc", "2a", 0, 0, 0], ["Fe", "4d", 0, 0.5, 0.25], ["B", "4e", 0, 0, 0.369], ["C", "2b", 0, 0, 0.5]], "relaxed_in": "r²SCAN", "starting_structure": "a guess, made by putting other elements into a structure that a learned potential had relaxed, and scaling its cell"}, "ground_state": {"method": "r²SCAN", "program": "dft", "energy_above_hull_meV_per_atom": 124, "magnetic_order": "antiferromagnetic"}, "notes_on_the_results": {"notes": ["In the calculated order, spins are parallel out to 5.28 Å, and opposed in all of the Fe–Fe pairs at 5.59 Å and in all at 6.07 Å. The real crystal's pattern can be another.", "It isn't an altermagnet, since a translation takes one spin's atoms to the other's, which makes the two spins' bands the same at every k-point. None of the orders that were searched is one."]}}